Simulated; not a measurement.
{"material": "β-Ga₂O₃/β-Al₀.₂₅In₀.₅Ga₁.₂₅O₃ on β-Ga₂O₃(010)", "family": "junctions of β-Ga₂O₃'s alloys", "design": {"substrate": "beta-Ga2O3", "face": "010", "first": "beta-Ga2O3", "second": "beta-Al0.25In0.5Ga1.25O3"}, "junction": "β-Ga₂O₃/β-Al₀.₂₅In₀.₅Ga₁.₂₅O₃ on β-Ga₂O₃(010)", "structure": "β-gallia", "substrate": "β-Ga₂O₃", "face": "(010)", "method": {"program": "dft", "version": "0.2.0 for most permittivities and relaxations of superlattices", "settings": "PAW at 520 eV. Each layer is relaxed in r²SCAN as a strained bulk crystal. Its band edges are those of a dielectric-dependent hybrid, which is PBE0 with its share of exact exchange set once to the inverse of the layer's electronic permittivity in r²SCAN. r²SCAN adds the shifts from a finer k-mesh and from spin–orbit coupling. The potentials at the atoms of an r²SCAN superlattice line up the two layers, whose middles are held while the interfaces relax, and the barriers are the mean of its two interfaces'."}, "check_against_measurements": {"summary": "The barrier for electrons was compared with 10 measured junctions of β-(Al,Ga)₂O₃ on β-Ga₂O₃ (Bhuiyan et al., 2020, 2021 and 2023; Wakabayashi et al., 2018), each a valence offset from photoemission plus measured gaps, with up to 52% Al, which was rounded to eighths. Its mean error was 0.07 eV in a value and 0.12 eV in a change between two junctions, but nine of the ten come from one laboratory and are uncertain by 0.15 to 0.2 eV, and four are on (100), which isn't offered here since its calculated value depends by up to 0.2 eV on where the alloy's cell is cut. The barrier for holes, on which the type of alignment rests, failed its check, and the face's effect, alloys with In or more Al, other substrates and the gaps are unchecked.", "properties": {"barrier for electrons": {"bar": "met", "least_change_taken_as_resolved": "0.2 eV"}}, "failed": {"barrier for holes": "an error in a change of 0.133 eV, against a bar of 0.06 and 0.125 for predicting no change"}}, "warnings": "An alloy is one small ordered cell, the interfaces are undoped, and the atoms don't vibrate. Whether a layer could be grown, or would relax its strain, separate or take another structure, is untested.", "definitions": "The barrier for electrons is the second layer's conduction edge less the first's, and that for holes is the first's valence edge less the second's. Of the four methods, the last is the result, and the only one that the check against measurements speaks of. The substrate only sets the lattice in the plane. Strain is positive under tension, against a lattice that in an alloy is interpolated linearly between calculated ones.", "barriers_from_the_first_layer_into_the_second_eV": {"r²SCAN": {"electrons": -0.273, "holes": -0.162}, "HSE06": {"electrons": -0.316, "holes": -0.178}, "dielectric-dependent hybrid": {"electrons": -0.306, "holes": -0.154}, "that hybrid with spin–orbit coupling": {"electrons": -0.306, "holes": -0.153}}, "calculated_alignment": "straddling (type I)", "layers": [{"material": "β-Ga₂O₃", "is_an_ordered_model_of_an_alloy": false, "strains_along_the_cell_vectors_in_the_plane_percent": [0.0, 0.0], "principal_strains_in_the_plane_percent": [0.0, 0.0], "strain_along_the_growth_percent": -0.0, "mean_bonds_A": {"Ga–O": 1.998, "Ga–O in tetrahedra": 1.844}, "electronic_permittivity_r2scan": 3.77, "share_of_exact_exchange": 0.265, "orbitals_of_the_edges_r2scan": {"valence": {"O 2p": 0.986, "Ga 4p": 0.005, "Ga 3d": 0.007}, "conduction": {"O 2s": 0.318, "O 2p": 0.009, "Ga 4s": 0.66, "Ga 4p": 0.012}}, "gap_eV": {"r²SCAN": 3.023, "HSE06": 4.17, "dielectric-dependent hybrid": 5.04, "that hybrid with spin–orbit coupling": 5.041}, "structure_before_relaxing_A": {"symbols": ["O", "O", "O", "O", "O", "O", "O", "O", "O", "O", "O", "O", "Ga", "Ga", "Ga", "Ga", "Ga", "Ga", "Ga", "Ga"], "cell": [[5.809, 0.0, 0.0], [-2.925066, 11.899769, 0.0], [0.0, 0.0, 3.039]], "positions": [[0.156354, 1.963462, 0.0], [2.764431, 2.05866, 0.0], [0.04208, 5.902285, 0.0], [2.841854, 5.997484, 0.0], [0.119503, 9.841109, 0.0], [2.72758, 9.936307, 0.0], [4.304387, 0.047599, 1.5195], [1.582036, 3.891225, 1.5195], [4.190113, 3.986423, 1.5195], [-1.306179, 7.913346, 1.5195], [1.301898, 8.008545, 1.5195], [-1.420453, 11.85217, 1.5195], [2.990452, 4.045922, 0.0], [-0.106518, 7.853848, 0.0], [1.356015, 1.903963, 1.5195], [1.527919, 9.995806, 1.5195], [4.354899, 1.070979, 0.0], [-1.470965, 10.82879, 0.0], [-0.008432, 4.878905, 1.5195], [2.892366, 7.020864, 1.5195]]}, "structure_after_relaxing_A": {"symbols": ["O", "O", "O", "O", "O", "O", "O", "O", "O", "O", "O", "O", "Ga", "Ga", "Ga", "Ga", "Ga", "Ga", "Ga", "Ga"], "cell": [[5.809, 0.0, 0.0], [-2.925066, 11.899769, 0.0], [0.0, 0.0, 3.038931]], "positions": [[0.15384, 1.95406, 0.0], [2.766487, 2.062662, 0.0], [0.036774, 5.905395, 0.0], [2.84716, 5.994374, 0.0], [0.117447, 9.837107, 0.0], [2.730094, 9.945709, 0.0], [4.309693, 0.04449, 1.519465], [1.57998, 3.887223, 1.519465], [4.192627, 3.995825, 1.519465], [-1.308693, 7.903944, 1.519465], [1.303954, 8.012546, 1.519465], [-1.425759, 11.855279, 1.519465], [2.983887, 4.061075, 0.0], [-0.099953, 7.838694, 0.0], [1.36258, 1.88881, 1.519465], [1.521354, 10.01096, 1.519465], [4.352297, 1.077577, 0.0], [-1.468363, 10.822192, 0.0], [-0.00583, 4.872308, 1.519465], [2.889764, 7.027461, 1.519465]]}}, {"material": "β-Al₀.₂₅In₀.₅Ga₁.₂₅O₃", "is_an_ordered_model_of_an_alloy": true, "strains_along_the_cell_vectors_in_the_plane_percent": [-1.38, -2.45], "principal_strains_in_the_plane_percent": [-3.1, -1.11], "strain_along_the_growth_percent": 1.56, "mean_bonds_A": {"In–O": 2.13, "Al–O": 1.965, "Ga–O": 2.013, "Ga–O in tetrahedra": 1.839}, "electronic_permittivity_r2scan": 3.72, "share_of_exact_exchange": 0.269, "orbitals_of_the_edges_r2scan": {"valence": {"O 2p": 0.985, "Ga 3d": 0.011}, "conduction": {"O 2s": 0.292, "O 2p": 0.061, "In 5s": 0.196, "In 5p": 0.008, "Al 3s": 0.04, "Ga 4s": 0.389, "Ga 4p": 0.012}}, "gap_eV": {"r²SCAN": 2.587, "HSE06": 3.676, "dielectric-dependent hybrid": 4.58, "that hybrid with spin–orbit coupling": 4.582}, "structure_before_relaxing_A": {"symbols": ["O", "O", "O", "O", "O", "O", "O", "O", "O", "O", "O", "O", "In", "In", "Al", "Ga", "Ga", "Ga", "Ga", "Ga"], "cell": [[5.809, 0.0, 0.0], [-2.925066, 11.899769, 0.0], [0.0, 0.0, 3.157062]], "positions": [[0.156354, 1.963462, 0.0], [2.764431, 2.05866, 0.0], [0.04208, 5.902285, 0.0], [2.841854, 5.997484, 0.0], [0.119503, 9.841109, 0.0], [2.72758, 9.936307, 0.0], [4.304387, 0.047599, 1.578531], [1.582036, 3.891225, 1.578531], [4.190113, 3.986423, 1.578531], [-1.306179, 7.913346, 1.578531], [1.301898, 8.008545, 1.578531], [-1.420453, 11.85217, 1.578531], [2.990452, 4.045922, 0.0], [-0.106518, 7.853848, 0.0], [1.356015, 1.903963, 1.578531], [1.527919, 9.995806, 1.578531], [4.354899, 1.070979, 0.0], [-1.470965, 10.82879, 0.0], [-0.008432, 4.878905, 1.578531], [2.892366, 7.020864, 1.578531]]}, "structure_after_relaxing_A": {"symbols": ["O", "O", "O", "O", "O", "O", "O", "O", "O", "O", "O", "O", "In", "In", "Al", "Ga", "Ga", "Ga", "Ga", "Ga"], "cell": [[5.809, 0.0, 0.0], [-2.925066, 11.899769, 0.0], [0.0, 0.0, 3.165765]], "positions": [[0.203464, 1.845783, -0.0], [2.67586, 1.873616, 0.0], [0.049843, 5.74516, -0.0], [2.825002, 6.118782, 0.0], [0.179458, 10.02687, -0.0], [2.751245, 10.048528, -0.0], [4.339961, 0.11527, 1.582882], [1.483257, 3.700347, 1.582882], [4.283417, 3.840409, 1.582882], [-1.41233, 8.013077, 1.582882], [1.376556, 8.134524, 1.582882], [-1.459439, 11.873457, 1.582882], [2.944301, 4.003379, 0.0], [-0.081469, 7.884607, -0.0], [1.30467, 1.785459, 1.582882], [1.595114, 10.135021, 1.582882], [4.351385, 1.062431, 0.0], [-1.442604, 10.926703, -0.0], [0.000137, 4.782432, 1.582882], [2.871512, 7.081836, 1.582882]]}}], "superlattice": {"thicknesses_A": {"β-Al₀.₂₅In₀.₅Ga₁.₂₅O₃": 11.1, "β-Ga₂O₃": 10.6}, "atoms_held": [2, 5, 9, 12, 16, 19, 22, 25, 29, 32, 36, 39, 44, 47, 50, 53, 58, 61, 64, 67, 71, 74, 78, 81, 85, 88, 93, 96, 100, 103, 107, 110, 113, 116, 121, 124, 127, 130, 135, 138], "structure_before_relaxing_A": {"symbols": ["O", "O", "O", "O", "O", "O", "O", "O", "O", "O", "O", "O", "O", "O", "O", "O", "O", "O", "O", "O", "O", "O", "O", "O", "O", "O", "O", "O", "O", "O", "O", "O", "O", "O", "O", "O", "O", "O", "O", "O", "O", "O", "In", "In", "In", "In", "In", "In", "In", "Al", "Al", "Al", "Ga", "Ga", "Ga", "Ga", "Ga", "Ga", "Ga", "Ga", "Ga", "Ga", "Ga", "Ga", "Ga", "Ga", "Ga", "Ga", "Ga", "Ga", "O", "O", "O", "O", "O", "O", "O", "O", "O", "O", "O", "O", "O", "O", "O", "O", "O", "O", "O", "O", "O", "O", "O", "O", "O", "O", "O", "O", "O", "O", "O", "O", "O", "O", "O", "O", "O", "O", "O", "O", "O", "O", "Ga", "Ga", "Ga", "Ga", "Ga", "Ga", "Ga", "Ga", "Ga", "Ga", "Ga", "Ga", "Ga", "Ga", "Ga", "Ga", "Ga", "Ga", "Ga", "Ga", "Ga", "Ga", "Ga", "Ga", "Ga", "Ga", "Ga", "Ga"], "cell": [[5.809, 0.0, 0.0], [-2.925066, 11.899769, 0.0], [0.0, 0.0, 21.716436]], "positions": [[0.203464, 1.845783, 0.0], [0.203464, 1.845783, 3.165765], [0.203464, 1.845783, 6.33153], [0.203464, 1.845783, 9.497295], [2.67586, 1.873616, 3.165765], [2.67586, 1.873616, 6.33153], [2.67586, 1.873616, 9.497295], [0.049843, 5.74516, 0.0], [0.049843, 5.74516, 3.165765], [0.049843, 5.74516, 6.33153], [0.049843, 5.74516, 9.497295], [2.825002, 6.118782, 3.165765], [2.825002, 6.118782, 6.33153], [2.825002, 6.118782, 9.497295], [0.179458, 10.02687, 0.0], [0.179458, 10.02687, 3.165765], [0.179458, 10.02687, 6.33153], [0.179458, 10.02687, 9.497295], [2.751245, 10.048528, 3.165765], [2.751245, 10.048528, 6.33153], [2.751245, 10.048528, 9.497295], [4.339961, 0.11527, 1.582882], [4.339961, 0.11527, 4.748647], [4.339961, 0.11527, 7.914412], [1.483257, 3.700347, 1.582882], [1.483257, 3.700347, 4.748647], [1.483257, 3.700347, 7.914412], [1.483257, 3.700347, 11.080177], [4.283417, 3.840409, 1.582882], [4.283417, 3.840409, 4.748647], [4.283417, 3.840409, 7.914412], [-1.41233, 8.013077, 1.582882], [-1.41233, 8.013077, 4.748647], [-1.41233, 8.013077, 7.914412], [-1.41233, 8.013077, 11.080177], [1.376556, 8.134524, 1.582882], [1.376556, 8.134524, 4.748647], [1.376556, 8.134524, 7.914412], [-1.459439, 11.873457, 1.582882], [-1.459439, 11.873457, 4.748647], [-1.459439, 11.873457, 7.914412], [-1.459439, 11.873457, 11.080177], [2.944301, 4.003379, 0.0], [2.944301, 4.003379, 3.165765], [2.944301, 4.003379, 6.33153], [2.944301, 4.003379, 9.497295], [-0.081469, 7.884607, 3.165765], [-0.081469, 7.884607, 6.33153], [-0.081469, 7.884607, 9.497295], [1.30467, 1.785459, 1.582882], [1.30467, 1.785459, 4.748647], [1.30467, 1.785459, 7.914412], [1.595114, 10.135021, 1.582882], [1.595114, 10.135021, 4.748647], [1.595114, 10.135021, 7.914412], [1.595114, 10.135021, 11.080177], [4.351385, 1.062431, 0.0], [4.351385, 1.062431, 3.165765], [4.351385, 1.062431, 6.33153], [4.351385, 1.062431, 9.497295], [-1.442604, 10.926703, 3.165765], [-1.442604, 10.926703, 6.33153], [-1.442604, 10.926703, 9.497295], [0.000137, 4.782432, 1.582882], [0.000137, 4.782432, 4.748647], [0.000137, 4.782432, 7.914412], [2.871512, 7.081836, 1.582882], [2.871512, 7.081836, 4.748647], [2.871512, 7.081836, 7.914412], [2.871512, 7.081836, 11.080177], [0.15384, 1.95406, 12.599643], [0.15384, 1.95406, 15.638574], [0.15384, 1.95406, 18.677505], [2.766487, 2.062662, 12.599643], [2.766487, 2.062662, 15.638574], [2.766487, 2.062662, 18.677505], [2.766487, 2.062662, 0.0], [0.036774, 5.905395, 12.599643], [0.036774, 5.905395, 15.638574], [0.036774, 5.905395, 18.677505], [2.84716, 5.994374, 12.599643], [2.84716, 5.994374, 15.638574], [2.84716, 5.994374, 18.677505], [2.84716, 5.994374, 0.0], [0.117447, 9.837107, 12.599643], [0.117447, 9.837107, 15.638574], [0.117447, 9.837107, 18.677505], [2.730094, 9.945709, 12.599643], [2.730094, 9.945709, 15.638574], [2.730094, 9.945709, 18.677505], [2.730094, 9.945709, 0.0], [4.309693, 0.04449, 11.080177], [4.309693, 0.04449, 14.119108], [4.309693, 0.04449, 17.158039], [4.309693, 0.04449, 20.19697], [1.57998, 3.887223, 14.119108], [1.57998, 3.887223, 17.158039], [1.57998, 3.887223, 20.19697], [4.192627, 3.995825, 11.080177], [4.192627, 3.995825, 14.119108], [4.192627, 3.995825, 17.158039], [4.192627, 3.995825, 20.19697], [-1.308693, 7.903944, 14.119108], [-1.308693, 7.903944, 17.158039], [-1.308693, 7.903944, 20.19697], [1.303954, 8.012546, 11.080177], [1.303954, 8.012546, 14.119108], [1.303954, 8.012546, 17.158039], [1.303954, 8.012546, 20.19697], [-1.425759, 11.855279, 14.119108], [-1.425759, 11.855279, 17.158039], [-1.425759, 11.855279, 20.19697], [2.983887, 4.061075, 12.599643], [2.983887, 4.061075, 15.638574], [2.983887, 4.061075, 18.677505], [-0.099953, 7.838694, 12.599643], [-0.099953, 7.838694, 15.638574], [-0.099953, 7.838694, 18.677505], [-0.099953, 7.838694, 0.0], [1.36258, 1.88881, 11.080177], [1.36258, 1.88881, 14.119108], [1.36258, 1.88881, 17.158039], [1.36258, 1.88881, 20.19697], [1.521354, 10.01096, 14.119108], [1.521354, 10.01096, 17.158039], [1.521354, 10.01096, 20.19697], [4.352297, 1.077577, 12.599643], [4.352297, 1.077577, 15.638574], [4.352297, 1.077577, 18.677505], [-1.468363, 10.822192, 12.599643], [-1.468363, 10.822192, 15.638574], [-1.468363, 10.822192, 18.677505], [-1.468363, 10.822192, 0.0], [-0.00583, 4.872308, 11.080177], [-0.00583, 4.872308, 14.119108], [-0.00583, 4.872308, 17.158039], [-0.00583, 4.872308, 20.19697], [2.889764, 7.027461, 14.119108], [2.889764, 7.027461, 17.158039], [2.889764, 7.027461, 20.19697]]}, "structure_after_relaxing_A": {"symbols": ["O", "O", "O", "O", "O", "O", "O", "O", "O", "O", "O", "O", "O", "O", "O", "O", "O", "O", "O", "O", "O", "O", "O", "O", "O", "O", "O", "O", "O", "O", "O", "O", "O", "O", "O", "O", "O", "O", "O", "O", "O", "O", "In", "In", "In", "In", "In", "In", "In", "Al", "Al", "Al", "Ga", "Ga", "Ga", "Ga", "Ga", "Ga", "Ga", "Ga", "Ga", "Ga", "Ga", "Ga", "Ga", "Ga", "Ga", "Ga", "Ga", "Ga", "O", "O", "O", "O", "O", "O", "O", "O", "O", "O", "O", "O", "O", "O", "O", "O", "O", "O", "O", "O", "O", "O", "O", "O", "O", "O", "O", "O", "O", "O", "O", "O", "O", "O", "O", "O", "O", "O", "O", "O", "O", "O", "Ga", "Ga", "Ga", "Ga", "Ga", "Ga", "Ga", "Ga", "Ga", "Ga", "Ga", "Ga", "Ga", "Ga", "Ga", "Ga", "Ga", "Ga", "Ga", "Ga", "Ga", "Ga", "Ga", "Ga", "Ga", "Ga", "Ga", "Ga"], "cell": [[5.809, 0.0, 0.0], [-2.925066, 11.899769, 0.0], [0.0, 0.0, 21.716436]], "positions": [[0.16468, 1.888785, 0.112418], [0.201851, 1.841334, 3.182829], [0.203464, 1.845783, 6.33153], [0.167611, 1.892505, 9.420476], [2.677884, 1.891467, 3.164474], [2.67586, 1.873616, 6.33153], [2.693182, 1.909323, 9.439787], [0.041541, 5.89614, 0.047809], [0.081246, 5.763322, 3.191717], [0.049843, 5.74516, 6.33153], [0.032933, 5.726742, 9.482138], [2.87005, 6.166148, 3.144926], [2.825002, 6.118782, 6.33153], [2.844207, 6.156693, 9.489887], [0.125903, 9.880987, 0.027698], [0.170071, 10.009546, 3.172725], [0.179458, 10.02687, 6.33153], [0.167774, 9.990095, 9.496078], [2.755935, 10.000765, 3.168372], [2.751245, 10.048528, 6.33153], [2.745819, 10.002434, 9.481704], [4.319267, 0.064032, 1.621034], [4.339961, 0.11527, 4.748647], [4.332091, 0.088553, 7.899455], [1.49301, 3.741815, 1.591646], [1.483257, 3.700347, 4.748647], [1.500804, 3.715115, 7.917932], [1.539203, 3.826089, 11.143992], [4.31655, 3.892234, 1.592315], [4.283417, 3.840409, 4.748647], [4.275509, 3.848176, 7.923116], [-1.326815, 7.986984, 1.443156], [-1.41233, 8.013077, 4.748647], [-1.406509, 8.028328, 7.927844], [-1.362842, 7.955403, 11.210702], [1.327879, 8.096671, 1.507457], [1.376556, 8.134524, 4.748647], [1.360214, 8.124214, 7.925059], [-1.459768, 11.869205, 1.601034], [-1.459439, 11.873457, 4.748647], [-1.460659, 11.878225, 7.912514], [-1.440366, 11.840881, 11.04663], [2.990856, 4.036002, -0.004157], [2.952302, 4.041998, 3.157538], [2.944301, 4.003379, 6.33153], [2.971981, 4.047876, 9.536025], [-0.09931, 7.87521, 3.133784], [-0.081469, 7.884607, 6.33153], [-0.105466, 7.844927, 9.541719], [1.32529, 1.808559, 1.633366], [1.30467, 1.785459, 4.748647], [1.323311, 1.804458, 7.887207], [1.556038, 10.076691, 1.609804], [1.595114, 10.135021, 4.748647], [1.58349, 10.105361, 7.899869], [1.551434, 10.073616, 11.034669], [4.346576, 1.038528, 0.068583], [4.346994, 1.06692, 3.172251], [4.351385, 1.062431, 6.33153], [4.343491, 1.050143, 9.461867], [-1.454181, 10.915396, 3.176102], [-1.442604, 10.926703, 6.33153], [-1.454855, 10.894166, 9.465875], [0.026963, 4.854747, 1.580711], [0.000137, 4.782432, 4.748647], [0.004256, 4.771054, 7.904391], [2.894196, 7.135789, 1.55776], [2.871512, 7.081836, 4.748647], [2.87297, 7.097965, 7.905085], [2.876354, 7.057606, 11.10771], [0.156732, 1.921226, 12.579859], [0.15384, 1.95406, 15.638574], [0.155613, 1.912208, 18.683894], [2.752646, 2.039572, 12.603809], [2.766487, 2.062662, 15.638574], [2.755398, 2.05194, 18.684415], [2.698436, 1.908927, 0.100064], [0.044983, 5.924116, 12.588623], [0.036774, 5.905395, 15.638574], [0.061557, 5.937622, 18.663577], [2.832402, 5.968644, 12.591047], [2.84716, 5.994374, 15.638574], [2.851717, 6.006103, 18.697398], [2.831863, 6.118727, 0.041357], [0.123769, 9.865836, 12.604235], [0.117447, 9.837107, 15.638574], [0.117111, 9.850983, 18.677313], [2.719412, 9.988442, 12.584086], [2.730094, 9.945709, 15.638574], [2.722265, 9.947208, 18.693693], [2.723839, 9.997139, 0.051647], [4.324624, 0.085646, 11.035112], [4.308095, 0.055762, 14.113874], [4.309693, 0.04449, 17.158039], [4.311699, 0.062163, 20.223043], [1.572779, 3.883092, 14.125951], [1.57998, 3.887223, 17.158039], [1.529968, 3.848583, 20.126396], [4.237391, 3.927911, 11.201753], [4.198448, 3.99684, 14.139364], [4.192627, 3.995825, 17.158039], [4.272366, 3.961909, 20.067028], [-1.316467, 7.901159, 14.140093], [-1.308693, 7.903944, 17.158039], [-1.286996, 7.917748, 20.187263], [1.333541, 8.069809, 11.149818], [1.308885, 8.017027, 14.123554], [1.303954, 8.012546, 17.158039], [1.302986, 8.044342, 20.210268], [-1.428757, 11.847391, 14.115776], [-1.425759, 11.855279, 17.158039], [-1.439125, 11.833272, 20.220586], [2.969999, 4.02269, 12.647874], [2.983887, 4.061075, 15.638574], [2.974511, 4.049483, 18.643624], [-0.089976, 7.873513, 12.64756], [-0.099953, 7.838694, 15.638574], [-0.093781, 7.865623, 18.664138], [-0.08107, 7.882664, -0.017583], [1.311874, 1.838329, 11.017425], [1.355954, 1.869922, 14.107901], [1.36258, 1.88881, 17.158039], [1.308973, 1.842445, 20.238244], [1.524625, 10.032442, 14.112213], [1.521354, 10.01096, 17.158039], [1.523258, 10.045538, 20.230338], [4.342384, 1.078412, 12.581491], [4.352297, 1.077577, 15.638574], [4.337521, 1.074736, 18.686092], [-1.46575, 10.830127, 12.581351], [-1.468363, 10.822192, 15.638574], [-1.47585, 10.827526, 18.68564], [-1.462116, 10.850836, 0.064748], [-0.00641, 4.837961, 11.104519], [-0.006267, 4.882634, 14.112658], [-0.00583, 4.872308, 17.158039], [0.009486, 4.917171, 20.183337], [2.887701, 7.016184, 14.112063], [2.889764, 7.027461, 17.158039], [2.897212, 7.083788, 20.195041]]}}, "run_times": ["r²SCAN relaxation of a strained layer in the DFT code, 2 runs (20 atoms): 35 to 43 s each on 16 vCPUs (AMD EPYC, Intel Xeon).", "r²SCAN bands and permittivity of a strained layer in the DFT code, 2 runs (20 atoms): 545 to 620 s each on 16 vCPUs (Intel Xeon).", "r²SCAN, HSE06, dielectric-dependent hybrid and spin–orbit levels of a strained layer in the DFT code, 2 runs (20 atoms): 74 to 257 s each on 16 vCPUs (AMD EPYC, Intel Xeon).", "r²SCAN relaxation of the superlattice (140 atoms): 125 s on 16 vCPUs (AMD EPYC)."]}